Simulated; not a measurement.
{"formula": "InGaTe3", "space_group": "Cc", "property": "band gap under pressure", "method": {"name": "r²SCAN+rVV10, from cells of slightly less and more volume with the shape and atoms relaxed, at 0 K", "program": "dft", "known_error": "In our tests of r²SCAN on nine mostly stiff crystals without moments, the gap's dE/d ln V was on average 1.0 eV from the measured one and its dE/dP 7 meV per GPa, though a soft crystal's error per GPa can be many times that."}, "notes": ["The slopes leave out spin–orbit coupling, which can change them.", "The remaining notes are on the crystal's structure and ground state.", "Without spin–orbit coupling, a narrow gap in r²SCAN+rVV10 of a compound of Sb, Te, Hg or Tl can be too wide as well as too narrow.", "With spin–orbit coupling a gap in r²SCAN+rVV10 is usually too narrow, so it needn't be nearer the real one than the gap without."], "caution": "Some of these results are doubtful; see the notes after them.", "structure": {"cell": {"a": 7.439, "b": 12.891, "c": 7.454, "beta": 110.14}, "sites": [["In", "4a", 0, 0.0895, 0], ["Ga", "4a", 0.0264, 0.2515, 0.5003], ["Te", "4a", 0.1097, 0.4162, 0.3521], ["Te", "4a", 0.1444, 0.2715, 0.8813], ["Te", "4a", 0.18, 0.085, 0.4014]], "relaxed_in": "r²SCAN+rVV10", "starting_structure": "a calculated one, made by putting other elements into a structure from the Materials Project or the Crystallography Open Database and relaxing it with the learned potential PET-OMat"}, "values": {"gap_slope_with_pressure_meV_per_GPa": -28.9, "gap_slope_with_log_volume_eV": 0.8, "least_direct_gap_slope_with_log_volume_eV": -1.23, "hydrostatic_bulk_modulus_GPa": 27.5}, "ground_state": {"method": "r²SCAN+rVV10", "program": "dft", "energy_above_hull_meV_per_atom": 3, "band_gap_eV": 0.96, "band_gap_with_spin_orbit_eV": 0.8, "magnetic_order": "none"}, "notes_on_the_results": {"notes": ["With 2% less and more volume (steps of 0.02 in ln V), and the shape and atoms relaxed, the pressure changes by +0.58 and −0.52 GPa, which is a bulk modulus of 27.5 GPa. Each 1% of volume changes a by 0.32%, b by 0.39% and c by 0.32%, and the angles too.", "The r²SCAN+rVV10 gap changes by −15 meV when squeezed and by +16 meV when stretched, so dE/d ln V is 0.80 eV and dE/dP is −28.9 meV per GPa.", "The least direct gap changes by +27 meV when squeezed and by −22 meV when stretched, so its dE/d ln V is −1.23 eV and its dE/dP is 44.8 meV per GPa.", "A slope of under 1 eV in the volume is within the method's error, so even its sign is unsure."]}, "run_times": {"this_property": ["r²SCAN+rVV10 relaxation in a fixed cell, 9 runs (10 atoms, 5×5×5 k-mesh): from 20 s (1 step) to 40 s (5 steps) on 16 vCPUs (AMD EPYC), summing to 4.3 min.", "r²SCAN+rVV10 single point with band energies (10 atoms, 84 k-points, bands at 58 k-points): 28 s on 16 vCPUs (Intel Xeon).", "r²SCAN+rVV10 single point with band energies, 2 runs (10 atoms, 3×3×3 k-mesh, bands at 26 k-points): 19 to 22 s each on 4 vCPUs (AMD EPYC).", "Together these used 79 vCPU-minutes."]}}